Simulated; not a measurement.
{"formula": "WMnB", "space_group": "Pmma", "property": "Bader charges", "method": {"name": "r²SCAN, with Bader's analysis of the density", "program": "our DFT code", "known_error": "In our tests on over 100 crystals, our DFT code's and VASP's mean charges of an element differed by 0.01 e in the median, and by about 0.3 e at most, in perchlorates, where our DFT code's match a calculation with all the electrons."}, "notes": ["Sites are numbered by element in the order of the structure's list, and are given only where an element's atoms differ by 0.05 e or more.", "A Bader charge is not an oxidation state: in a salt it's usually smaller, and in an alloy it also counts how the atoms share the space.", "Our own script averages the atoms' charges, and gives any maximum of the density on a bond between two like atoms of a non-metal or metalloid to those atoms.", "Electrons between the atoms, as in an electride, count as an atom's unless the density has a maximum there.", "The values leave out spin–orbit coupling.", "The remaining notes are on the crystal's structure and ground state.", "A non-collinear magnetic order, of which none was calculated, may be lower.", "r²SCAN can give a metal moments that are too large, or that the real one lacks, and can choose the wrong order."], "caution": "The crystal's structure or ground state is in some doubt; see the notes after the results.", "values": {"mean_charges_e": {"W": 0.72, "Mn": 0.29, "B": -1.01}, "charges_of_unlike_sites_e": {"W1": 0.8, "W2": 0.68, "Mn1": 0.37, "Mn2": 0.24}, "mean_basin_volumes_Å3": {"W": 13.5, "Mn": 9.7, "B": 8.7}}, "structure": {"cell": {"a": 10.226, "b": 3.14, "c": 5.962}, "sites": [["W", "2e", 0.25, 0, 0.1452], ["W", "4i", 0.0454, 0, 0.7668], ["Mn", "2f", 0.25, 0.5, 0.7977], ["Mn", "4j", 0.1251, 0.5, 0.4297], ["B", "2e", 0.25, 0, 0.5515], ["B", "4j", 0.0876, 0.5, 0.0531]], "relaxed_in": "r²SCAN", "starting_structure": "a calculated one from the Alexandria database"}, "ground_state": {"method": "r²SCAN", "program": "our DFT code", "energy_above_hull_meV_per_atom": 47, "magnetic_order": "antiferromagnetic"}, "notes_on_the_results": {"notes": ["The remaining notes are on the crystal's structure and ground state.", "Another structure of this formula, one built by analogy with a form of WFeB, in space group Pnma, lies 42 meV per atom below the crystal."]}, "run_times": {"this_property": ["Our DFT code, r²SCAN single point with Bader charges (18 atoms, 480 k-points, spin-polarised): 3.1 min on 16 vCPUs (Intel Xeon)."]}}